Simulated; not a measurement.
{"title": "The resistivity that dilute F adds to Al3Zr", "method": "Plane-wave PAW DFT in our DFT code, at 570 eV with a Fermi–Dirac smearing of 0.1 eV. In a small cell of 72 sites, r²SCAN relaxed each defect from one or more shaken starts with no symmetry, and the lowest end was searched for lower electronic and magnetic states in each functional but LAK, which is run without spin, and only where r²SCAN finds no moment. A moment that gains under 0.01 eV is dropped. That form, and up to two within 0.2 eV of it, were then relaxed with their symmetry held in a large cell of 200 sites at the crystal's own lattice, which chose between them. The resistivity is that of a lone defect in the infinite metal, to all orders in the large cell's self-consistent potential (on 3×3×3 k-points), and is averaged over its equivalent sites and orientations. One at.% is one defect for each 100 of the crystal's atoms. PBEsol, RPBE and LAK take the same structure, scaled to their own volume of the crystal. It's the cold, dilute limit, with no phonons, clusters or Kondo effect, and with no spin–orbit coupling unless that is named.", "our tests": "In our r²SCAN tests on about ten symmetric defects in six good metals, a denser mesh or a smearing of 0.04 eV changed the resistivity by at most 2%, and a cell of half the size by at most 4% (or 5% for one very weak scatterer). On 28 impurities' places, about twice as many fresh starts of the same kinds found nothing lower by more than about 0.01 eV, but other kinds of start often did. The functionals' spread is no bound on the error. Every guest between the sites also had a separate search, which began with it in a host atom's place. That found a lower form for about one in twelve, all in compounds, and their records give that form or tell of it. About half of all the guests between the sites also had a wider search in VASP, which led to a form lower than ours for about 4% of them, so some of the rest probably have one too. Where H, B, C, N, O, F, P, S, Cl or Ar stands for a host atom, it was also searched from farther off that site. That found a lower form or pair at about one site in five, as their records say. Other guests had that search only in a few roomy hosts. About 600 of the searched sites also had a wider search in VASP, which led to a still lower form or pair at about 4% of them, so some of the rest probably have one too.", "lab check": "This method passed its lab check on elemental metals. The main method differed from the measured residual resistivities of 67 solutes and vacancies, in 12 elemental metals, by 30% on average, where our limit for passing is 35%. The 6 vacancies were off by a factor of 1.6 on average (5 too high), and the 12 solutes in cobalt by a factor of 1.6 on average (11 too low). The worst was a magnetic solute, too low by a factor of 4.9 in r²SCAN, but within a quarter in three other functionals. The main method differed from 6 less certain values, among them Ru's only two, by a factor of 2.3 on average. We found no measurement for Rh, Ir or a compound.", "host": {"formula": "Al3Zr", "structure": "D023", "space group": "I4/mmm (139)", "a, b and c in r²SCAN, Å": [4.002, 4.002, 17.221]}, "defects": [{"defect": "F between the sites", "the added resistivity in the dilute limit, in µΩ·cm per at.%, as a mean over directions": {"r²SCAN": 25.3, "PBEsol": 25.5, "RPBE": 25.8, "LAK": 25.2}, "the methods' range, as % of their mean": 2, "that resistivity along each axis, in r²SCAN": {"a": 19.6, "c": 36.7}, "that resistivity from the small cell, in r²SCAN": {"relaxed": 24.9}, "the relaxed defect, in r²SCAN": {"nearest atoms' distances from it, Å (and those of their sites in the perfect crystal)": ["2 Al at 1.84 (1.50)", "1 Zr at 2.25 (2.19)"], "largest move of a host atom, Å": 0.34, "swelling of the crystal at a fixed number of sites, Å³, from the stress": 13.2, "Bader charge, e": -1.08, "host atoms' median Bader charges, e": {"Zr": 0.82}}, "search": {"starts": 7, "of which ended in this form": 3, "next lowest ends, in r²SCAN": [{"eV higher, in the small cell": 0.43, "nearest atoms": {"Al": 3}, "shortest distance, Å": 1.87}, {"eV higher, in the small cell": 0.55, "nearest atoms": {"Al": 2}, "shortest distance, Å": 1.81}]}}, {"defect": "F bound to a vacancy on the Zr site", "the added resistivity in the dilute limit, in µΩ·cm per at.%, as a mean over directions": {"r²SCAN": 61.5, "PBEsol": 61.8, "RPBE": 62.1, "LAK": 60.3}, "the methods' range, as % of their mean": 3, "that resistivity along each axis, in r²SCAN": {"a": 46.0, "c": 92.6}, "that resistivity from the small cell, in r²SCAN": {"relaxed": 62.3, "with the host's atoms left on their sites": 60.6}, "the relaxed defect, in r²SCAN": {"nearest atoms' distances from it, Å (and those of their sites in the perfect crystal)": ["2 Al at 1.90 (1.77)", "1 Al at 2.36 (2.33)"], "largest move of a host atom, Å": 0.16, "distance from the site's middle, Å": 1.61, "swelling of the crystal at a fixed number of sites, Å³, from the stress": 0.9, "Bader charge, e": -1.07, "host atoms' median Bader charges, e": {"Zr": 0.82}}, "search": {"starts": 7, "of which ended in this form": 5, "next lowest ends, in r²SCAN": [{"eV higher, in the small cell": 0.42, "nearest atoms": {"Al": 3}, "shortest distance, Å": 1.91}]}}, {"defect": "F bound to a vacancy on the Al site 4c", "the added resistivity in the dilute limit, in µΩ·cm per at.%, as a mean over directions": {"r²SCAN": 38.6, "PBEsol": 38.2, "RPBE": 38.8, "LAK": 38.7}, "the methods' range, as % of their mean": 2, "that resistivity along each axis, in r²SCAN": {"a": 24.2, "c": 67.3}, "that resistivity from the small cell, in r²SCAN": {"relaxed": 39.6, "with the host's atoms left on their sites": 38.9}, "the relaxed defect, in r²SCAN": {"nearest atoms' distances from it, Å (and those of their sites in the perfect crystal)": ["1 Al at 1.80 (1.70)"], "largest move of a host atom, Å": 0.19, "distance from the site's middle, Å": 1.15, "swelling of the crystal at a fixed number of sites, Å³, from the stress": 2.9, "Bader charge, e": -0.97, "host atoms' median Bader charges, e": {"Zr": 0.82}}, "search": {"starts": 6, "of which ended in this form": 6}}, {"defect": "F bound to a vacancy on the Al site 4d", "the added resistivity in the dilute limit, in µΩ·cm per at.%, as a mean over directions": {"r²SCAN": 44.5, "PBEsol": 44.0, "RPBE": 44.6, "LAK": 44.5}, "the methods' range, as % of their mean": 1, "that resistivity along each axis, in r²SCAN": {"a": 32.4, "c": 68.8}, "that resistivity from the small cell, in r²SCAN": {"relaxed": 45.1, "with the host's atoms left on their sites": 43.3}, "the relaxed defect, in r²SCAN": {"nearest atoms' distances from it, Å (and those of their sites in the perfect crystal)": ["1 Al at 1.80 (1.60)"], "largest move of a host atom, Å": 0.21, "distance from the site's middle, Å": 1.29, "swelling of the crystal at a fixed number of sites, Å³, from the stress": 5.2, "Bader charge, e": -0.98, "host atoms' median Bader charges, e": {"Zr": 0.82}}, "search": {"starts": 6, "of which ended in this form": 3, "next lowest ends, in r²SCAN": [{"eV higher, in the large cell": 0.09, "nearest atoms": {"Al": 1}, "shortest distance, Å": 1.82}]}}, {"defect": "F bound to a vacancy on the Al site 4e", "the added resistivity in the dilute limit, in µΩ·cm per at.%, as a mean over directions": {"r²SCAN": 32.5, "PBEsol": 32.6, "RPBE": 32.6, "LAK": 32.2}, "the methods' range, as % of their mean": 1, "that resistivity along each axis, in r²SCAN": {"a": 24.2, "c": 49.2}, "that resistivity from the small cell, in r²SCAN": {"relaxed": 32.7, "with the host's atoms left on their sites": 32.3}, "the relaxed defect, in r²SCAN": {"nearest atoms' distances from it, Å (and those of their sites in the perfect crystal)": ["1 Al at 1.85 (1.77)"], "largest move of a host atom, Å": 0.13, "distance from the site's middle, Å": 1.23, "swelling of the crystal at a fixed number of sites, Å³, from the stress": 3.8, "Bader charge, e": -0.98, "host atoms' median Bader charges, e": {"Zr": 0.82}}, "search": {"starts": 6, "of which ended in this form": 4, "next lowest ends, in r²SCAN": [{"eV higher, in the large cell": 0.04, "nearest atoms": {"Al": 1, "Zr": 2}, "shortest distance, Å": 1.85}, {"eV higher, in the small cell": 1.79, "nearest atoms": {"Al": 2, "Zr": 2}, "shortest distance, Å": 1.92}]}}], "where it sits": {"about": "Each place's energy over the lowest one's, in eV, with any host atom that it replaces returned to the crystal. Vibrations are left out, and this doesn't say how much dissolves. The energies depend on the host's chemical potentials, and are given at the two outer bounds, where one of its own point defects costs nothing. A compound that forms a second phase first can stop an eV or more short of either. A functional is left out if those defects lack it, or if in it they would form by themselves. A place that is lowest at both bounds is lowest at any composition, and otherwise these don't settle it.", "at the bound that is rich in Al": {"between the sites": {"r²SCAN": 1.31, "PBEsol": 1.22, "RPBE": 1.31}, "bound to a vacancy on the Zr site": {"r²SCAN": 0.0, "PBEsol": 0.0, "RPBE": 0.0}, "bound to a vacancy on the Al site 4c": {"r²SCAN": 2.51, "PBEsol": 2.42, "RPBE": 2.32}, "bound to a vacancy on the Al site 4d": {"r²SCAN": 2.81, "PBEsol": 2.68, "RPBE": 2.54}, "bound to a vacancy on the Al site 4e": {"r²SCAN": 2.41, "PBEsol": 2.33, "RPBE": 2.22}}, "at the bound that is rich in Zr": {"between the sites": {"r²SCAN": 0.0, "PBEsol": 0.0, "RPBE": 0.0}, "bound to a vacancy on the Zr site": {"r²SCAN": 1.5, "PBEsol": 1.38, "RPBE": 1.14}, "bound to a vacancy on the Al site 4c": {"r²SCAN": 0.27, "PBEsol": 0.34, "RPBE": 0.2}, "bound to a vacancy on the Al site 4d": {"r²SCAN": 0.57, "PBEsol": 0.59, "RPBE": 0.42}, "bound to a vacancy on the Al site 4e": {"r²SCAN": 0.17, "PBEsol": 0.24, "RPBE": 0.09}}, "halfway between those": {"between the sites": {"r²SCAN": 0.0, "PBEsol": 0.0, "RPBE": 0.09}, "bound to a vacancy on the Zr site": {"r²SCAN": 0.1, "PBEsol": 0.08, "RPBE": 0.0}, "bound to a vacancy on the Al site 4c": {"r²SCAN": 0.74, "PBEsol": 0.77, "RPBE": 0.69}, "bound to a vacancy on the Al site 4d": {"r²SCAN": 1.03, "PBEsol": 1.03, "RPBE": 0.91}, "bound to a vacancy on the Al site 4e": {"r²SCAN": 0.64, "PBEsol": 0.67, "RPBE": 0.58}}}, "series": ["The resistivity of F between the sites in conductors for wiring", "The resistivity of foreign atoms between the sites of Al3Zr", "The resistivity of F in place of an atom in conductors for wiring", "The resistivity of foreign atoms on the Zr site of Al3Zr", "The resistivity of foreign atoms on the Al site 4c of Al3Zr", "The resistivity of foreign atoms on the Al site 4d of Al3Zr", "The resistivity of foreign atoms on the Al site 4e of Al3Zr"], "structures, in r²SCAN": {"crystal": {"primitive vectors, Å": [[0.0, -4.0022, 0.0], [-4.0022, 0.0, 0.0], [2.0011, -2.0011, -8.6106]], "atoms, Å": ["Zr -2.0011 -2.0011 -6.5657", "Zr 0 -4.0022 -2.0449", "Al -2.0011 0 0", "Al 0 -2.0011 0", "Al 0 -2.0011 -4.3053", "Al -2.0011 -4.0022 -4.3053", "Al -2.0011 -2.0011 -2.1613", "Al 0 -4.0022 -6.4493"], "supercell, in primitive vectors": [[2, -2, 1], [-2, -3, -1], [3, 2, -1]]}, "F between the sites": {"place in the crystal, Å": [-2.742, -2.742, -4.648], "nearest atoms, from there": ["F 0 0 0", "Al -1.559 0.889 0.42", "Al 0.889 -1.559 0.42", "Zr 0.751 0.751 -1.98", "Al -1.308 -1.308 -2.002", "Al 0.746 0.746 2.603", "Al 2.837 0.758 0.354", "Al 0.758 2.837 0.354", "Zr -1.287 -1.287 2.657", "Al 2.744 -1.264 -1.77", "Al -1.264 2.744 -1.77", "Al -1.272 -3.25 0.341", "Al -3.25 -1.272 0.341", "Zr -3.269 0.744 -1.927", "Zr 0.744 -3.269 -1.927", "Zr 2.745 -1.269 2.593", "Zr -1.269 2.745 2.593", "Al -3.285 0.734 2.576", "Al 0.734 -3.285 2.576", "Al -1.267 0.753 -3.984", "Al 0.753 -1.267 -3.984", "Al 2.738 2.738 -1.813", "Al 2.837 -3.342 0.342", "Al -3.342 2.837 0.342", "Zr 2.744 2.744 2.599"]}, "F bound to a vacancy on the Zr site": {"place in the crystal, Å": [-2.001, -2.001, -6.566], "nearest atoms, from there": ["F 0.605 -0.605 1.36", "Al -1.889 1.889 0.13", "Al -1.937 -1.948 0.088", "Al 1.948 1.937 0.088", "Al 1.959 -1.959 -0.024", "Al -1.947 -0.004 -2.004", "Al 0.004 1.947 -2.004", "Al 1.954 0.003 -2.004", "Al -0.003 -1.954 -2.004", "Al 2.126 0.057 2.281", "Al -0.057 -2.126 2.281", "Al -2.143 0.021 2.301", "Al -0.021 2.143 2.301", "Zr -3.997 -0.002 0.011", "Zr 0.002 3.997 0.011", "Zr 4.027 0.007 -0.013", "Zr -0.007 -4.027 -0.013", "Zr 0.002 -0.002 -4.104", "Al 0.001 -0.001 4.41", "Al -1.983 3.978 -2.034", "Al -3.978 1.983 -2.034", "Al 1.987 3.984 -2.037", "Al -3.984 -1.987 -2.037", "Al 3.991 1.994 -2.042", "Al -1.994 -3.991 -2.042", "Al 4.009 -1.994 -2.051", "Al 1.994 -4.009 -2.051"]}, "F bound to a vacancy on the Al site 4c": {"place in the crystal, Å": [-2.001, 0.0, 0.0], "nearest atoms, from there": ["F 0.899 0.711 0", "Al -1.93 -1.948 0", "Al -1.958 1.967 0", "Zr 1.978 0.003 2.058", "Zr 1.978 0.003 -2.058", "Al 2.027 -2.028 0", "Zr -2.009 0.004 -2.083", "Zr -2.009 0.004 2.083", "Al -0.003 -1.996 -2.12", "Al -0.003 -1.996 2.12", "Al 2.083 2.072 0", "Al -0.031 2.036 2.35", "Al -0.031 2.036 -2.35", "Al -3.958 0 0", "Al 3.994 -0.009 0", "Al 0.003 4.01 0", "Al 0.002 -4.028 0", "Al -0.006 -0.025 4.316", "Al -0.006 -0.025 -4.316", "Zr -1.996 -4.004 -2.04", "Zr -1.996 -4.004 2.04", "Zr 1.998 4.002 2.049", "Zr 1.998 4.002 -2.049", "Zr -2.002 4.007 -2.039", "Zr -2.002 4.007 2.039", "Zr 1.998 -4.012 -2.047", "Zr 1.998 -4.012 2.047"]}, "F bound to a vacancy on the Al site 4d": {"place in the crystal, Å": [0.0, -2.001, -4.305], "nearest atoms, from there": ["F -1 -0.779 -0.224", "Al 1.976 1.979 -0.006", "Al 1.969 0.004 2.032", "Al 2.03 -2.01 -0.022", "Al 0.017 1.988 -2.053", "Al -2.028 2.083 0.031", "Zr -1.974 -0.013 -2.198", "Al -2.013 0.036 2.224", "Zr -0.005 -2.001 2.245", "Al -2.13 -2.162 0.015", "Al 0.056 -2.043 -2.26", "Zr -0.008 2.035 2.28", "Zr 2.043 -0.006 -2.292", "Al 3.992 0.001 -0.016", "Al 0.007 3.997 0.014", "Al 0.009 -4.014 -0.001", "Al -4.075 0.018 0.009", "Al 0.006 0.009 -4.282", "Al 0.008 0.006 4.293", "Al -3.989 1.992 -2.137", "Al -3.999 -1.998 -2.121", "Al 2 -3.997 2.135", "Al 2.004 4.005 2.142", "Al 4.007 2.006 -2.142", "Al -1.995 -4.01 2.162", "Al 4.018 -2.011 -2.146", "Al -2.01 4.022 2.156"]}, "F bound to a vacancy on the Al site 4e": {"place in the crystal, Å": [-2.001, -2.001, -2.161], "nearest atoms, from there": ["F 0 1.048 -0.648", "Zr -1.994 2 0.131", "Zr 1.994 2 0.131", "Zr -2.03 -2.02 0.117", "Zr 2.03 -2.02 0.117", "Al 0 -1.967 2.129", "Al 0 -1.992 -2.115", "Al -1.967 0.001 2.15", "Al 1.967 0.001 2.15", "Al 0 2.016 -2.227", "Al 0 2.035 2.218", "Al -2.102 -0.068 -2.201", "Al 2.102 -0.068 -2.201", "Al 0 -3.963 -0.001", "Al -3.972 -0.007 0.007", "Al 3.972 -0.007 0.007", "Al 0 4.032 0.028", "Al 0 0.002 4.362", "Zr 0 -0.004 -4.375", "Al -1.973 3.987 -2.125", "Al 1.973 3.987 -2.125", "Al -3.993 2.003 -2.146", "Al 3.993 2.003 -2.146"]}}, "run_times": ["r²SCAN relaxation of the perfect crystal in our DFT code (8 atoms): 19 s on 8 vCPUs (AMD EPYC).", "r²SCAN relaxations from several starts, without symmetry, in our DFT code, 5 runs (72 to 73 atoms): 637 to 1,651 s each on 16 vCPUs (AMD EPYC, Intel Xeon, Intel Xeon 6975P-C).", "r²SCAN search for lower electronic states in our DFT code, 5 runs (72 to 73 atoms): 216 to 541 s each on 16 vCPUs (AMD EPYC, Intel Xeon 6975P-C).", "PBEsol stresses of the perfect crystal, for its volume, in our DFT code (8 atoms): 44 s on 8 vCPUs (AMD EPYC).", "PBEsol search for lower electronic states in our DFT code, 5 runs (72 to 73 atoms): 85 to 236 s each on 16 vCPUs (AMD EPYC, Intel Xeon Platinum 8488C).", "RPBE stresses of the perfect crystal, for its volume, in our DFT code (8 atoms): 45 s on 8 vCPUs (AMD EPYC).", "RPBE search for lower electronic states in our DFT code, 5 runs (72 to 73 atoms): 99 to 280 s each on 16 vCPUs (AMD EPYC, AMD EPYC 9R45, Intel Xeon, Intel Xeon Platinum 8488C).", "r²SCAN relaxation in our DFT code, 6 runs (200 to 201 atoms): 379 to 1,348 s each on 16 vCPUs (AMD EPYC, AMD EPYC 9R45, Intel Xeon, Intel Xeon 6975P-C).", "r²SCAN residual resistivity in our DFT code, 14 runs (72 to 201 atoms): 95 to 1,360 s each on 16 vCPUs (AMD EPYC, AMD EPYC 9755, AMD EPYC 9R45, Intel Xeon, Intel Xeon 6975P-C, Intel Xeon Platinum 8259CL, Intel Xeon Platinum 8375C).", "PBEsol residual resistivity in our DFT code, 5 runs (200 to 201 atoms): 466 to 984 s each on 16 vCPUs (AMD EPYC 9755, Intel Xeon, Intel Xeon 6975P-C).", "RPBE residual resistivity in our DFT code, 5 runs (200 to 201 atoms): 294 to 1,069 s each on 16 vCPUs (AMD EPYC, Intel Xeon 6975P-C, Intel Xeon Platinum 8488C).", "LAK stresses of the perfect crystal, for its volume, in our DFT code (8 atoms): 39 s on 8 vCPUs (AMD EPYC).", "LAK residual resistivity in our DFT code, 3 runs (200 to 201 atoms): 714 to 1,378 s each on 16 vCPUs (Intel Xeon, Intel Xeon Platinum 8259CL, Intel Xeon Platinum 8375C).", "r²SCAN single point on the perfect supercell in our DFT code, 2 runs (72 to 200 atoms): 9 to 32 s each on 16 vCPUs (AMD EPYC).", "PBEsol single point on the perfect supercell in our DFT code (200 atoms): 19 s on 16 vCPUs (AMD EPYC).", "RPBE single point on the perfect supercell in our DFT code (200 atoms): 23 s on 16 vCPUs (AMD EPYC).", "r²SCAN stresses of the perfect crystal, for its volume, in our DFT code (8 atoms): 35 s on 8 vCPUs (AMD EPYC).", "LAK residual resistivity in our DFT code, in which at least one calculation stopped for want of memory, 2 runs: 181 to 556 s each on 16 vCPUs (Intel Xeon, Intel Xeon 6975P-C).", "LAK residual resistivity in our DFT code, 2 runs (200 atoms): 29 to 35 s each on one H100.", "r²SCAN relaxation in our DFT code, in which at least one calculation stopped for want of memory: 346 s on 16 vCPUs (AMD EPYC 9755).", "r²SCAN relaxation in our DFT code (200 atoms): 31 s on one H100."]}